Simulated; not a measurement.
{"material": "amorphous Si₅₆Al₂₃Mg₂₁ oxide", "nominal_atomic_percent": {"Al": 8.6, "Mg": 7.85, "O": 62.62, "Si": 20.93}, "how_its_cells_were_made": "The learned potential PET-MAD-S 1.6 cooled 6 melts of about 100 atoms (starting temperature 3800 to 4400 K) at 83 to 97 K/ps, with its pressure corrected to DFT's, to 45% of their starting temperature, and then to 300 K in a few ps. VASP, in r²SCAN+rVV10 without spin, then relaxed each glass's atoms and volume at 0 K. Springs kept the hot anions from pairing. So fast a quench leaves more disorder than a real glass has, and the composition may really crystallise or unmix.", "cell": "Number 4 of 6. One cell's values scatter about the glass's.", "atoms_in_the_cell": {"Al": 8, "Mg": 8, "O": 62, "Si": 21}, "structure": {"method": "A learned potential's quench, last relaxed in r²SCAN+rVV10 by our DFT code.", "cubic_cell_side_angstrom": 10.847, "positions_angstrom": {"Al": [[7.5, 2.81, 2.33], [1.99, 4.54, 7.17], [5.7, 4.64, 3.91], [7.51, 2.92, 7.78], [5.87, 2.15, 10.64], [2.09, 0.64, 8.09], [3.63, 6.57, 5.89], [5.66, 7.38, 10.64]], "Mg": [[8.83, 1.45, 9.97], [4.77, 5.05, 9.25], [10.44, 10.81, 6.03], [4.56, 1.5, 2.76], [8.39, 2.59, 4.98], [0.47, 6.94, 5.62], [8.71, 8.37, 5.4], [3.51, 0.04, 10.45]], "O": [[6.59, 6.08, 9.85], [4.07, 10.63, 4.47], [8.39, 7.89, 9.26], [0.51, 3.68, 7.39], [1.96, 4.12, 3.04], [7.06, 6.36, 6.59], [10.4, 10.78, 3.27], [6.1, 4.11, 7.8], [10.06, 1.91, 5.75], [6.98, 3.47, 3.86], [0.61, 6.16, 3.92], [4.39, 3.5, 3.46], [3.58, 0.25, 1.63], [0.57, 2.07, 2.28], [9.12, 6.25, 2.31], [9.47, 6.61, 6.02], [9.23, 5.89, 10.68], [4.17, 8.26, 5.79], [1.34, 10.64, 5.04], [5.56, 8.83, 9.73], [5.38, 0.49, 10.2], [3.07, 0.84, 6.69], [7.14, 2.38, 9.51], [6.22, 6.09, 3.19], [4.53, 6.17, 7.57], [1.52, 10.08, 0.61], [9.6, 0.95, 0.77], [7.23, 1.6, 6.44], [1.63, 7.69, 10.32], [5.08, 5.16, 5.45], [10.47, 9.42, 9.7], [10.67, 8.85, 5.18], [0.43, 0.95, 7.71], [8.62, 10.11, 6.43], [2.72, 1.6, 9.45], [9.22, 2.37, 8.27], [7.92, 10.32, 9.97], [2.19, 9.97, 9.02], [8.31, 4.02, 6.34], [7.98, 8.19, 3.39], [6.43, 7.79, 1.25], [2.76, 1.78, 4.08], [2.1, 3.34, 0.46], [8.96, 8.6, 0.9], [6.13, 2.03, 1.55], [2.0, 9.31, 3.14], [4.1, 6.48, 10.6], [8.19, 3.94, 1.23], [3.26, 6.23, 4.12], [8.81, 1.9, 3.08], [2.71, 3.81, 5.72], [6.34, 9.97, 5.43], [10.65, 8.39, 2.75], [2.2, 6.28, 1.65], [6.36, 10.52, 7.91], [2.82, 4.23, 8.77], [3.49, 8.55, 1.1], [8.74, 5.43, 8.32], [2.01, 6.22, 6.63], [5.38, 8.63, 3.47], [4.54, 3.29, 10.36], [10.79, 4.48, 1.35]], "Si": [[6.45, 7.61, 2.83], [8.96, 9.05, 10.22], [1.1, 3.46, 1.71], [2.96, 3.39, 4.23], [10.04, 1.16, 2.28], [8.5, 5.57, 6.73], [6.31, 10.2, 9.46], [7.17, 10.82, 6.55], [8.18, 6.29, 9.54], [4.96, 9.3, 4.88], [10.49, 2.35, 7.24], [5.77, 5.4, 6.88], [9.3, 5.09, 1.22], [2.97, 3.12, 9.95], [2.76, 0.51, 5.15], [2.83, 7.18, 0.48], [0.48, 9.52, 3.8], [1.18, 9.24, 10.09], [1.98, 5.94, 3.23], [2.65, 9.79, 1.78], [9.23, 7.86, 2.31]]}}, "density": {"method": "The volume that VASP's r²SCAN+rVV10 gave after the learned potential's quench.", "known_error": "It was 4% from the measured density (root mean square) in 45 oxide glasses and dense films.", "g_per_cm3": 2.59}, "thermal_conductivity": {"method": "Calculated by the harmonic theory of Allen and Feldman, in r²SCAN+rVV10 without spin, by our plane-wave PAW DFT code. That relaxed the cell's atoms again at its volume, to 0.003 eV/Å, and found its force constants by perturbation theory, at 500 eV and Γ. They were interpolated to 4×4×4 wavevectors, with the long-ranged forces of the Born charges. A mode's diffusivity sums its couplings to the others by the heat flux, and we gave that sum's delta function a Gaussian's standard deviation of 1.5 meV, which is four spacings of the lower half of the modes. The modes have Bose–Einstein statistics, and the structure is frozen at every temperature. Anharmonicity, the long free paths of sound waves, any electrons' heat and a film's interfaces are left out.", "known_error": "It usually reads low, and it failed its check on films. For about 55 bulk oxide glasses at room temperature, it gave a median 0.8 of the measured value, and 0.65 to 1.1 for eight in ten. About a quarter of those were measured as diffusivities, which we multiplied by our own heat capacities. For 19 oxide and nitride films the median was 0.8 too, but that range was 0.5 to 1.6, and it predicted the changes between one laboratory's films no better than assuming none. In–Zn and In–Ga–Zn oxides read 0.45 to 0.75, and no oxide of Hf or Zr could be checked. Other temperatures are nearly unchecked, and the cold values can be much lower still, as Si₃N₄'s was at 100 K.", "at_300_k_w_per_m_k": 1.07, "along_x_y_and_z_at_300_k_w_per_m_k": [1.18, 1.01, 1.03], "by_temperature_w_per_m_k": {"100 K": 0.502, "150 K": 0.724, "200 K": 0.88, "250 K": 0.992, "300 K": 1.07, "400 K": 1.18, "500 K": 1.25, "600 K": 1.29}}, "dielectric_response": {"method": "Perturbation theory in r²SCAN+rVV10 by our DFT code, on a shifted 2×2×2 mesh, with the ions' part from the harmonic modes at Γ. One soft mode can dominate that part in a cell.", "known_error": "These weren't themselves checked against measurements. In 356 oxide cells both constants were a median 2% above those of a method in VASP, whose static constant erred by about 25% against measured oxides. That one was 1.6 to 1.8 times too high for five of nine films with much La or Zr, and only 0.4 to 0.6 of the four highest measured constants, those of Nb₂O₅, SrTa₂O₆, LaLuO₃ and a bismuth borate.", "electronic_dielectric_constant": 2.42, "static_dielectric_constant": 5.46, "mean_born_charges_e": {"Al": 2.7, "Mg": 2.02, "O": -1.68, "Si": 3.17}}, "run_times": ["r²SCAN+rVV10 relaxation, perturbation theory with a field and Allen–Feldman sums in our DFT code (99 atoms): 271 s on 16 vCPUs (AMD EPYC)."]}